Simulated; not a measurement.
{"formula": "Ba3Ca2Si2N6", "space_group": "C2/c", "property": "dielectric response", "method": {"name": "r²SCAN perturbation theory, at 0 K", "program": "dft", "known_error": "In our tests against measurements, in r²SCAN, electronic permittivities of main-group and closed-shell compounds were typically 4% too high (65 crystals), and static ones under 20 were 4% off (85, mostly measured at room temperature)."}, "notes": ["The indices and the reflectance, at normal incidence, hold well below the gap and above the vibrations, and the polarisability is by Clausius and Mossotti's relation. A single permittivity is a mean over directions, and the single index and the reflectance follow from the mean electronic permittivity. The principal indices are listed lowest first, and the birefringence is their spread.", "Tensors have x along a and y in the plane of a and b, and a Born tensor is that of the atom at its site's listed position, with a row for each direction of the field. An element's sites are numbered in the structure's order.", "The listed frequencies are harmonic, at Γ and transverse, with each degenerate set given once. Stability away from Γ wasn't calculated.", "The remaining notes are on the crystal's structure and ground state.", "The gap in r²SCAN is typically 20 to 30% too narrow, by our tests."], "caution": "Some of these results are doubtful; see the notes after them.", "values": {"static_permittivity": 17.6, "electronic_permittivity": 5.36, "ionic_permittivity": 12.3, "refractive_index": 2.31, "principal_refractive_indices": [2.292, 2.315, 2.336], "birefringence": 0.044, "reflectance_below_the_gap": 0.157, "electronic_polarisability_Å3_per_formula_unit": 31.6, "static_permittivity_tensor": [[19.9, 0, 0], [0, 16.5, 0], [0, 0, 16.4]], "electronic_permittivity_tensor": [[5.45, 0, -0.03], [0, 5.36, 0], [-0.03, 0, 5.26]], "born_charges_e": [{"site": "Ba1", "mean": 2.66, "tensor": [[2.6, 0, -0.1], [0, 2.49, 0], [-0.09, 0, 2.9]]}, {"site": "Ba2", "mean": 2.68, "tensor": [[2.69, -0.03, -0.13], [-0.17, 3.14, -0.11], [-0.07, -0.12, 2.21]]}, {"site": "Ca", "mean": 2.23, "tensor": [[2.29, -0.31, 0.13], [-0.35, 1.91, 0.46], [-0.01, 0.45, 2.49]]}, {"site": "Si", "mean": 2.55, "tensor": [[2.83, -0.18, -0.07], [-0.22, 2.02, -0.8], [-0.16, -0.76, 2.81]]}, {"site": "N1", "mean": -2.98, "tensor": [[-3.27, 0.66, -0.33], [0.44, -2.78, 0.14], [-0.21, 0.11, -2.88]]}, {"site": "N2", "mean": -2.94, "tensor": [[-3.37, -0.41, 0.53], [-0.33, -2.5, 0.42], [0.58, 0.5, -2.96]]}, {"site": "N3", "mean": -2.88, "tensor": [[-2.47, -0.23, -0.07], [-0.23, -3.04, 0.2], [-0.08, 0.25, -3.12]]}], "infrared_active_frequencies_cm-1": [53, 56, 80, 91, 99, 101, 134, 142, 152, 159, 171, 185, 201, 238, 242, 261, 267, 274, 301, 307, 327, 350, 413, 422, 474, 483, 522, 525, 665, 671, 686, 716, 759, 783, 789, 812], "permittivity_that_each_adds": [0.22, 0.18, 0.09, 0.69, 1.9, 0.0, 0.65, 0.83, 1.55, 0.22, 0.49, 0.04, 1.16, 0.66, 0.02, 0.14, 0.05, 0.94, 0.48, 0.23, 0.07, 0.01, 0.08, 0.16, 0.17, 0.02, 0.09, 0.0, 0.14, 0.29, 0.13, 0.01, 0.19, 0.31, 0.01, 0.03], "other_optical_frequencies_cm-1": [58, 75, 81, 86, 98, 102, 108, 114, 122, 155, 167, 175, 183, 202, 223, 225, 235, 257, 272, 288, 306, 342, 361, 414, 421, 441, 446, 467, 469, 561, 574, 594, 596, 712, 712, 776, 781, 827, 828], "highest_polar_longitudinal_frequency_cm-1": 868}, "structure": {"cell": {"a": 10.06, "b": 6.833, "c": 13.288, "beta": 101.51}, "sites": [["Ba", "4e", 0, 0.0964, 0.25], ["Ba", "8f", 0.0599, 0.2373, 0.9923], ["Ca", "8f", 0.152, 0.4406, 0.7174], ["Si", "8f", 0.221, 0.3511, 0.4205], ["N", "8f", 0.0637, 0.4535, 0.3707], ["N", "8f", 0.1671, 0.1036, 0.6613], ["N", "8f", 0.2126, 0.0908, 0.4461]], "relaxed_in": "r²SCAN", "starting_structure": "a calculated one from the Materials Project"}, "ground_state": {"method": "r²SCAN", "program": "dft", "energy_above_hull_meV_per_atom": 0, "magnetic_order": "none"}, "notes_on_the_results": {"notes": ["The k-mesh may be coarse for the vibrations. It wasn't refined further, since a small error in their forces would change the static permittivity by under 4%.", "Of the 12.3 that the ions add to the mean permittivity, 1.90 comes from the vibration at 99 cm⁻¹ (kinetic energy 54% Ba, 22% N and 14% Ca), 1.55 from that at 152 cm⁻¹ (43% N, 29% Ba and 21% Si) and 1.16 from that at 201 cm⁻¹ (53% N, 29% Si and 11% Ba). The lowest vibration that adds 0.1 or more is at 53 cm⁻¹ (93% Ba), and adds 0.22. The polar vibrations' mean frequency, weighted by what each adds and taken over inverse squares, is 136 cm⁻¹.", "The lowest optical vibration's kinetic energy is 93% Ba, and the highest one's 70% N and 29% Si.", "The structure's symmetry forbids piezoelectricity."]}, "run_times": {"this_property": ["r²SCAN DFPT Γ-point phonons, permittivity and Born charges with their ground state (26 atoms, 36 k-points, further k-points of its own for the field's response): 2.3 min on 16 vCPUs (AMD EPYC)."]}}